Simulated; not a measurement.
{"formula": "Cr7C3", "space_group": "Pnma", "property": "relaxed structure and ground state", "method": {"name": "r²SCAN+D4", "program": "dft", "in_general": "The crystal is relaxed with density functional theory in a plane-wave PAW code, using r²SCAN+D4, with spin. That is r²SCAN, a meta-GGA functional, with the D4 correction for dispersion forces. DFT starts from a learned potential's guess (PET-MAD or PET-OMat) where that lies near the starting structure, and from the starting structure too where the guess goes far. A few collinear magnetic orders are tried wherever a moment survives, and the relaxation keeps the starting symmetry unless such an order lowers it. All this is at 0 K, for perfectly ordered crystals, without zero-point energy, spin–orbit coupling or a Hubbard U. D4 adds an attraction between pairs of atoms, whose strength goes by their elements, their numbers of neighbours and their estimated charges, and a term for triples. For many elements the pairs' strength can change abruptly with the number of neighbours, which put steps of up to 40 meV per atom in the energies of their measured crystals as we scaled the cells. Such steps turned up with Be, Na, Mg, K, Ca, Cr, Mn, Fe, Co, Ni, Rb, Sr, Tc, Ru, Pd, In, Sn, Cs, Ba, Eu, Re, Os, Tl and Pb, though seldom with some of them. Smaller ones, of up to about 7 meV per atom, also turned up with some of the other elements, most often Mo and W.", "caveats": ["In our tests, without D4, r²SCAN made most magnetic metals' net moments too large, a few by over half. A weak moment can be several times too large, and even a large one may not be real.", "r²SCAN puts the magnetic metals Cr, Fe and Co too low in energy beside many of their compounds, so one that has been made can seem unstable, most of all where that element is among its competing phases. In our tests, the formation energies of CoSb, Co₂P, Zr₂Co, HfCo₂, FeGe, FeSi and Cr₃Si lay about 0.1 to 0.2 eV per atom above measured ones, but those of Pt's alloys with Cr or Fe (CrPt₃, FePt, FePt₃ and Fe₃Pt) lay about as far below."]}, "notes": ["r²SCAN puts the magnetic metals Cr, Fe and Co too low in energy beside many of their compounds, so one that has been made can seem unstable, most of all where that element is among its competing phases. In our tests, the formation energies of CoSb, Co₂P, Zr₂Co, HfCo₂, FeGe, FeSi and Cr₃Si lay about 0.1 to 0.2 eV per atom above measured ones, but those of Pt's alloys with Cr or Fe (CrPt₃, FePt, FePt₃ and Fe₃Pt) lay about as far below.", "In our tests, without D4, r²SCAN made most magnetic metals' net moments too large, a few by over half. A weak moment can be several times too large, and even a large one may not be real.", "The dispersion term of r²SCAN+D4 can change abruptly with an atom's number of neighbours. As we scaled measured crystals' cells, this put steps of up to 41 meV per atom in the energies of some with Cr. We didn't check this crystal or its elements' references for such a step. One could make its cell and energy wrong."], "values": {"volume_Å3_per_atom": 9.25, "density_g_per_cm3": 7.18, "formation_energy_eV_per_atom": 0.045, "band_gap_eV": 0.0, "magnetic_order": "antiferromagnetic", "net_spin_moment_μB_per_formula_unit": 0.0, "largest_atomic_spin_moment_μB": 1.15}, "structure": {"cell": {"a": 4.482, "b": 6.923, "c": 11.927}, "sites": [["Cr", "4c", 0.0556, 0.25, 0.124], ["Cr", "4c", 0.2529, 0.25, 0.7031], ["Cr", "4c", 0.2688, 0.25, 0.9147], ["Cr", "8d", 0.0493, 0.0645, 0.3105], ["Cr", "8d", 0.2525, 0.0664, 0.5176], ["C", "4c", 0.4598, 0.25, 0.0632], ["C", "8d", 0.035, 0.0323, 0.8479]], "relaxed_in": "r²SCAN+D4", "starting_structure": "a measured one from the Crystallography Open Database", "before_relaxation": {"space_group": "Pnma", "cell": {"a": 4.526, "b": 7.01, "c": 12.142}, "sites": [["Cr", "4c", 0.057, 0.25, 0.126], ["Cr", "4c", 0.25, 0.25, 0.706], ["Cr", "4c", 0.261, 0.25, 0.916], ["Cr", "8d", 0.056, 0.064, 0.311], ["Cr", "8d", 0.25, 0.065, 0.521], ["C", "4c", 0.459, 0.25, 0.062], ["C", "8d", 0.028, 0.029, 0.842]]}}, "measured": ["Measured at an unlisted temperature: a = 4.526 Å, b = 7.010 Å and c = 12.142 Å (Annales de Chimie (Paris) 5, 461, 1970; COD 1009019). The relaxed volume is 3.9% smaller. In the measured cell, the relaxed fractional coordinates put every atom within 0.09 Å of its measured place."], "notes_on_the_results": {"notes": ["Relaxed Cr₇C₃: space group Pnma, 40 atoms in the primitive cell, 9.25 Å³ per atom, 7.18 g/cm³", "Neighbours: Cr1 has 3 C (1 at 1.95 and 2 at 2.02 Å) and 11 Cr at 2.51 to 2.72 Å. Cr2 has 4 C (2 at 2.06 and 2 at 2.49 Å, the nearest two 94° apart) and 11 Cr at 2.50 to 2.71 Å. Cr3 has 3 C (1 at 1.97 and 2 at 2.00 Å) and 12 Cr at 2.51 to 2.76 Å. Cr4 has 3 C (1 at 2.02, 1 at 2.03 and 1 at 2.04 Å) and 11 Cr at 2.57 to 2.72 Å [1 more C at 2.74 Å]. Cr5 has 4 C (2 at 2.06 to 2.07 and 2 at 2.34 to 2.45 Å, the nearest two 146° apart) and 11 Cr at 2.44 to 2.76 Å. C1 and C2 have 8 Cr (6 at 1.95 to 2.07 and 2 at 2.34 to 2.49 Å).", "Formation energy: 0.045 eV per atom, from antiferromagnetic bcc Cr (space group Im-3m) and graphite (space group P6_3/mmc).", "Magnetism: antiferromagnetic, with no net moment. Spins are opposed in all of the Cr4–Cr4 pairs at 2.57 Å and in half of the Cr4–Cr5 pairs at 2.63 Å. The moments within atomic spheres, whose radii are about 0.4 of each atom's shortest bond and so grow with it, are Cr2 ±0.21; Cr3 ±0.05; Cr4 ±1.14; Cr5 ±0.66 and ±0.30 μB.", "This is the lowest state found from 102 collinear starts. On one structure close to the final one, rougher runs with fewer k-points give the states these energies in meV per magnetic atom, by the share of pairs that are opposed: this order (all of Cr5–Cr5 at 2.44 Å and all of Cr2–Cr2 at 2.50 Å), −22; half of Cr2–Cr2 at 2.50 Å and all of Cr1–Cr4 at 2.57 Å, −8.5; none of Cr5–Cr5 at 2.44 Å, all of Cr2–Cr2 at 2.50 Å and all of Cr1–Cr4 at 2.57 Å (0.2 to 0.8 μB on Cr), −5.6; all of Cr1–Cr4 at 2.57 Å (0.3 μB on only 3/7 of the Cr), 0. With each relaxed and with the full k-points, this state lies 10.4 meV per magnetic atom below the state whose large Cr spins are parallel. The list leaves out further states, from −2.4 up. The atoms that count as magnetic here are 3/7 of the Cr.", "In the relaxed state with parallel spins, an ion's moment is under half of its size here, so that difference isn't a coupling of the spins, and isn't counted as one.", "Band gap (r²SCAN+D4): none, so it is a metal. The density of states at the Fermi level, averaged over about 0.1 eV, is 0.73 per eV per atom."]}, "run_times": {"this_calculation": ["The learned potential PET-OMat, first guess at the structure, which DFT may not use (40 atoms): 16 s on 4 vCPUs (AMD EPYC).", "r²SCAN+D4 single point, 42 runs (spin-polarised): from 2.4 min (40 atoms, 30 k-points) to 25 min (40 atoms, 120 k-points, light settings) on 16 vCPUs, summing to 7.3 h.", "r²SCAN+D4 single point, 29 runs (spin-polarised, light settings): from 2.3 min (40 atoms, 80 k-points) to 35 min (40 atoms, 120 k-points) on 32 vCPUs, summing to 6.1 h.", "r²SCAN+D4 relaxation, 15 runs (spin-polarised): from 4.3 min (40 atoms, 112 k-points, 4 steps) to 1.9 h (40 atoms, 112 k-points, 19 steps) on 16 vCPUs, summing to 5.2 h.", "r²SCAN+D4 single point, 43 runs: from 17 s (40 atoms, 120 k-points, light settings) to 12 min (40 atoms, 120 k-points, spin-polarised, light settings) on 16 vCPUs, summing to 2.1 h.", "r²SCAN+D4 single point, with its SCF unconverged, 14 runs (40 atoms, spin-polarised, light settings): from 3.1 min (80 k-points) to 25 min (120 k-points) on 16 vCPUs, summing to 3.7 h.", "r²SCAN+D4 single point with band energies (40 atoms, 240 k-points, bands at 190 k-points, spin-polarised): 9.0 min on 16 vCPUs (AMD EPYC).", "Together these used 492 vCPU-hours."]}}